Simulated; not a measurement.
{"material": "amorphous Y₄₇Hf₃₂Sc₂₁ oxide", "family": "amorphous high-κ oxides", "design": {"base": "Y", "second": "Sc", "second_percent": 21, "third": "Hf", "third_percent": 32, "fourth": null, "fourth_percent": 0, "nitrogen": 0}, "nominal_atomic_percent": {"Hf": 12.03, "O": 62.41, "Sc": 7.89, "Y": 17.67}, "method": "One cell of this glass, which learned potentials quenched from the melt and DFT then relaxed. One cell's values scatter about the glass's. Springs kept the hot anions from pairing. So fast a quench leaves more disorder than a real glass has, and the composition may really crystallise or unmix. VASP then calculated the cells in r²SCAN+rVV10 at one k-point, without spin. A cell counts as relaxed if no force is over 0.15 eV/Å. A learned potential proposes how the ions follow a strain or a field, and directions in which it slides are pinned. That can leave one cell's modulus a fifth too high. The moduli are Voigt's averages, an upper bound. Neighbours are counted within 1.32 times the cation's usual distance to its three nearest anions, and their means are over the cations. The mean bond length averages each kind of bond's median. The formation energy is from the elements' crystals and molecules, whose runs had their own cutoff and k-meshes, with no correction. The electrons' responses are plain r²SCAN's. The spectrum is of independent electrons on a finer mesh, with the empty bands raised by HSE06's shift. Tauc's line is fitted where α is 30,000 to 200,000 per cm, and no gap is given where it ends well below the cells' lowest transitions. The index is at 633 nm, from ε∞ in a finite field, with that spectrum's dispersion.", "check_against_measurements": {"summary": "Against measurements on dense films and bulk glasses of oxides and oxynitrides, this method's mean error, and its root-mean-square error in a change, were: density 1% low and 5% (45 cases); Young's modulus 18% low and 21% (29 cases); index 1% high and 3% (34 cases); dielectric constant κ 3% low and 37% (76 cases); Tauc gap 13% low and 23% (31 cases, and 1 with no value). Over amorphous materials of all sorts, they were 1% high and 2% for 50 bond lengths, and 1% high and 13% for 53 coordination numbers. No formation energy or thermal conductivity was compared.", "properties": {"density": {"bar": "met", "least_change_taken_as_resolved": "12%"}, "Young's modulus": {"bar": "missed, with an error in a change of 21% (23% among films), against a bar of 11% and 64% for predicting no change", "least_change_taken_as_resolved": "26%"}, "refractive index": {"bar": "missed, with an error in a change of 4.1% among films, against a bar of 3.5% and 19% for predicting no change", "least_change_taken_as_resolved": "7%"}, "dielectric constant κ": {"bar": "missed, with an error in a change of 37% (45% among films), against a bar of 15% and 90% for predicting no change", "least_change_taken_as_resolved": "57%"}, "Tauc gap": {"bar": "missed, with an error in a change of 23%, against a bar of 9% and 39% for predicting no change", "least_change_taken_as_resolved": "26%"}, "mean bond length": {"bar": "missed, with an error in a change of 2.7% among films, against a bar of 2% and 22% for predicting no change", "least_change_taken_as_resolved": "4%"}, "mean coordination number": {"bar": "missed, with an error in a change of 13% (15% among films), against a bar of 10% and 69% for predicting no change", "least_change_taken_as_resolved": "17%"}}}, "atoms_in_the_cell": {"Hf": 12, "O": 63, "Sc": 8, "Y": 18}, "density_g_per_cm3": 6.327, "youngs_modulus_gpa": 135.916, "mean_coordination": 6.132, "mean_bond_length_angstrom": 2.196, "formation_energy_ev_per_atom": -3.804, "static_dielectric_constant": 18.398, "refractive_index": 2.036, "tauc_gap_ev": 5.571, "bulk_modulus_gpa": 116.747, "shear_modulus_gpa": 52.037, "electronic_dielectric_constant": 4.027, "hse06_gap_between_levels_at_gamma_ev": 5.579, "failures": [], "structure_from_the_learned_potential": {"cubic_cell_side_angstrom": 11.03, "positions_angstrom": {"Hf": [[9.674, 9.897, 10.854], [1.882, 0.203, 10.368], [5.207, 2.801, 7.252], [3.254, 2.875, 3.93], [9.88, 4.848, 9.257], [0.634, 6.34, 6.295], [8.095, 7.099, 4.717], [4.142, 5.95, 7.37], [6.258, 0.476, 9.393], [8.678, 10.289, 6.401], [0.013, 1.602, 5.725], [2.873, 0.715, 6.939]], "O": [[2.312, 0.807, 1.199], [9.555, 3.456, 7.803], [10.424, 2.847, 1.961], [6.201, 7.781, 4.459], [2.609, 4.285, 10.559], [10.211, 9.021, 6.195], [6.656, 2.698, 5.878], [3.784, 9.876, 6.61], [7.823, 3.403, 2.991], [5.423, 6.586, 1.751], [2.846, 6.445, 5.961], [7.168, 0.972, 2.614], [6.664, 9.391, 2.188], [10.979, 0.459, 10.325], [9.967, 0.183, 4.451], [8.248, 5.797, 8.529], [10.016, 0.518, 7.294], [7.394, 10.839, 4.961], [9.544, 0.022, 1.633], [4.239, 9.146, 1.278], [7.044, 5.412, 5.02], [1.32, 1.96, 4.213], [7.794, 8.36, 6.399], [1.337, 9.861, 3.123], [0.518, 5.554, 8.254], [7.309, 10.459, 7.823], [4.492, 2.085, 2.681], [0.837, 7.588, 4.691], [9.582, 5.975, 5.69], [5.675, 9.44, 9.589], [0.109, 3.302, 9.944], [5.254, 7.702, 7.352], [0.012, 8.765, 0.822], [2.738, 1.849, 9.667], [3.895, 2.018, 5.723], [2.324, 9.223, 10.478], [1.319, 2.109, 7.205], [4.165, 4.619, 4.092], [0.878, 4.768, 5.083], [6.032, 6.522, 9.99], [4.492, 9.916, 4.037], [9.429, 2.757, 5.172], [2.376, 3.815, 2.277], [8.486, 3.693, 10.488], [5.265, 0.895, 0.056], [10.387, 9.02, 9.169], [4.714, 0.921, 7.999], [1.347, 10.769, 5.864], [6.59, 2.484, 8.805], [3.306, 6.716, 9.037], [8.342, 6.064, 2.89], [1.445, 8.052, 7.569], [2.104, 10.614, 8.435], [2.139, 6.771, 0.753], [3.524, 3.99, 7.697], [10.515, 6.011, 10.806], [5.417, 4.085, 0.217], [0.116, 5.705, 2.492], [9.171, 8.517, 3.478], [8.348, 8.365, 11.028], [5.917, 4.758, 7.661], [3.074, 7.707, 3.218], [8.188, 0.506, 10.311]], "Sc": [[7.681, 1.924, 4.399], [6.708, 4.487, 9.741], [2.228, 8.667, 1.507], [10.825, 9.273, 4.294], [1.873, 3.47, 8.812], [4.976, 8.167, 2.984], [0.421, 9.722, 7.6], [8.196, 10.316, 2.991]], "Y": [[0.491, 0.874, 2.468], [6.212, 4.946, 3.07], [7.996, 4.404, 6.641], [0.786, 4.371, 0.852], [1.0, 7.401, 9.811], [9.886, 4.431, 3.732], [5.777, 9.447, 5.818], [3.799, 2.61, 0.521], [2.609, 9.006, 4.939], [3.691, 8.918, 8.617], [4.042, 5.894, 0.003], [8.44, 2.171, 1.212], [7.18, 7.796, 8.467], [6.195, 8.286, 0.371], [9.619, 1.784, 9.103], [9.708, 7.116, 1.546], [5.115, 0.051, 2.146], [2.162, 5.812, 3.598]]}}, "structure_relaxed_by_dft": {"cubic_cell_side_angstrom": 11.027, "positions_angstrom": {"Hf": [[9.667, 9.902, 10.858], [1.895, 0.196, 10.372], [5.201, 2.804, 7.246], [3.243, 2.883, 3.935], [9.878, 4.84, 9.254], [0.62, 6.353, 6.296], [8.097, 7.097, 4.714], [4.146, 5.946, 7.366], [6.258, 0.476, 9.375], [8.69, 10.278, 6.386], [0.017, 1.605, 5.727], [2.872, 0.718, 6.948]], "O": [[2.339, 0.786, 1.212], [9.568, 3.442, 7.789], [10.416, 2.853, 1.956], [6.206, 7.785, 4.469], [2.609, 4.282, 10.557], [10.231, 9.002, 6.189], [6.638, 2.697, 5.864], [3.78, 9.88, 6.611], [7.819, 3.399, 2.983], [5.419, 6.582, 1.754], [2.835, 6.447, 5.977], [7.16, 0.965, 2.602], [6.655, 9.383, 2.192], [10.99, 0.468, 10.363], [9.963, 0.172, 4.47], [8.241, 5.78, 8.526], [10.032, 0.498, 7.296], [7.397, 10.836, 4.949], [9.537, 0.017, 1.642], [4.236, 9.141, 1.276], [7.056, 5.404, 5.014], [1.313, 1.966, 4.206], [7.81, 8.362, 6.399], [1.338, 9.864, 3.115], [0.516, 5.559, 8.253], [7.291, 10.484, 7.786], [4.498, 2.09, 2.7], [0.846, 7.587, 4.684], [9.584, 5.985, 5.693], [5.678, 9.441, 9.576], [0.109, 3.305, 9.94], [5.262, 7.693, 7.351], [0.018, 8.761, 0.815], [2.738, 1.847, 9.67], [3.872, 2.037, 5.735], [2.331, 9.209, 10.47], [1.31, 2.111, 7.218], [4.155, 4.63, 4.104], [0.87, 4.769, 5.09], [6.031, 6.519, 9.989], [4.501, 9.921, 4.043], [9.412, 2.747, 5.168], [2.381, 3.81, 2.274], [8.486, 3.684, 10.474], [5.28, 0.899, 0.054], [10.371, 9.031, 9.163], [4.71, 0.92, 7.999], [1.349, 10.786, 5.858], [6.588, 2.491, 8.798], [3.306, 6.704, 9.035], [8.333, 6.064, 2.881], [1.446, 8.056, 7.58], [2.096, 10.615, 8.436], [2.13, 6.76, 0.768], [3.521, 3.991, 7.697], [10.505, 6.008, 10.8], [5.42, 4.083, 0.218], [0.108, 5.709, 2.495], [9.167, 8.51, 3.476], [8.342, 8.371, 11.017], [5.914, 4.755, 7.649], [3.076, 7.715, 3.22], [8.196, 0.492, 10.292]], "Sc": [[7.668, 1.922, 4.391], [6.709, 4.479, 9.733], [2.224, 8.665, 1.511], [10.826, 9.263, 4.282], [1.875, 3.476, 8.809], [4.983, 8.165, 2.989], [0.42, 9.726, 7.603], [8.183, 10.308, 2.994]], "Y": [[0.493, 0.88, 2.454], [6.203, 4.939, 3.07], [7.998, 4.391, 6.636], [0.788, 4.376, 0.854], [0.995, 7.398, 9.814], [9.872, 4.423, 3.718], [5.784, 9.458, 5.839], [3.8, 2.61, 0.529], [2.615, 9.027, 4.93], [3.678, 8.901, 8.606], [4.039, 5.888, 0.012], [8.425, 2.164, 1.203], [7.192, 7.789, 8.477], [6.187, 8.288, 0.37], [9.641, 1.776, 9.095], [9.705, 7.115, 1.543], [5.101, 0.051, 2.144], [2.156, 5.819, 3.605]]}}, "run_times": ["melt and quench on the learned potential PET-MAD-S 1.6 (with VASP's single points, to correct its pressure), 6 runs (101 to 104 atoms): 7,435 to 10,806 s each on 4 vCPUs (AMD EPYC).", "r²SCAN+rVV10 relaxation in VASP, 6 runs (101 to 104 atoms): 522 to 2,285 s each on 16 vCPUs (AMD EPYC, Intel Xeon).", "r²SCAN response to a field in VASP, 4 runs (101 atoms): 1,221 to 2,786 s each on 16 vCPUs (AMD EPYC, Intel Xeon).", "r²SCAN+rVV10 force constants in VASP, 4 runs (101 atoms): 720 to 1,327 s each on 16 vCPUs (AMD EPYC, Intel Xeon).", "r²SCAN+rVV10 elastic constants in VASP, 6 runs (101 to 104 atoms): 1,027 to 1,600 s each on 16 vCPUs (AMD EPYC, Intel Xeon).", "HSE06 levels in VASP, 4 runs (101 atoms): 280 to 375 s each on 16 vCPUs (AMD EPYC, Intel Xeon).", "r²SCAN optical spectrum in VASP, 4 runs (101 atoms): 731 to 1,189 s each on 16 vCPUs (AMD EPYC, Intel Xeon)."]}